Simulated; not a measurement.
{"material": "amorphous SiO₂/largely crystalline HfO₂ with an oxide layer of 50% Al and 50% Eu", "family": "dipole layers between amorphous silica and largely crystalline hafnia", "design": {"dopant": "Eu", "codopant": "Al", "share": 50}, "added_cations_1e14_per_cm2": {"Al": 3.63, "Eu": 3.63}, "method": "Learned potentials made this structure. NEP89 quenched the two films, and PET-MAD relaxed them, and then, with every mass set to 25 u, melted the middle of the stack at 5000 K, held it at 3200 K for 4.5 ps, cooled it to 1400 K in 9 ps and then to 100 K, and relaxed it. r²SCAN in VASP at 420 eV (PAW, Γ point, dipole correction) then relaxed it for up to 12 steps, towards 0.12 eV/Å. Atoms tagged 0 stayed where the potentials put them, and those tagged 2 moved as one body. A threshold shift is the vacuum step of a blank, which is the same stack with a layer of HfO₂, less this stack's. The learned potential is poor for open 4f shells, so it melted Y in place of Eu, and only the DFT relaxation tells the two apart. There Eu is trivalent, with its 4f electrons held in the core, so their levels are left out of the gap. Our DFT code has no PAW file of Eu, Gd or Yb with 4f in the core, so VASP calculated these cells. The undoped ones are our DFT code's.", "check_against_measurements": "This method missed its check: for six elements, differences between mean shifts were 0.32 V off, where 0.25 was allowed and predicting no change gives 0.44. That supports a large change's direction, and not its size. The other quantities are unchecked. Measured with Al alone, in other stacks: +40 mV for each 10¹⁴/cm² (Suarez-Segovia et al., IEEE Electron Device Letters), and +0.12 V for 0.56 nm of its oxide (Zheng et al., IEEE Transactions on Electron Devices, 2022). No measured shift was compared for Eu.", "limits": "There is no silicon channel, gate metal or fixed charge, and the layer was put at the interface by hand. The potentials have no explicit long-range electrostatics. PET-MAD's energies favour large dipoles more than r²SCAN's do, so it probably exaggerates differences between layers. The slab's free faces can set its gap. The melt's height is fixed by an assumed volume for each oxide, which the added thickness mostly repeats.", "note": "This is one small glass. Its step scatters from glass to glass by 0.6 to 1.2 V, depending on the layer, so only the mean of many is a prediction. A state's shares are of its weight inside VASP's PAW spheres, and another division would give other shares.", "zero_of_the_shifts": "The blank only adds HfO₂ to HfO₂, which should shift nothing, yet its vacuum step lies 0.26 ± 0.05 V from that of the stack with no layer, for an unknown cause. So the zero of these shifts is unsure by about that much, and those from the blank were mostly more negative than the measured ones. This layer's mean shift is negative from the blank and positive from the stack with no layer, so the calculation doesn't show which way it moves a threshold.", "threshold_shift_of_all_cells_V": {"mean": -0.202, "standard_error": 0.072, "cells": 128, "mean_from_the_stack_with_no_layer": 0.062}, "r2SCAN": {"vacuum_step_hafnia_less_silica_eV": -0.968, "slab_gap_eV": 4.29, "highest_filled_state_shares": {"O": 0.92, "Si": 0.0, "Hf": 0.06, "Eu": 0.03, "Al": 0.0}, "lowest_empty_state_shares": {"O": 0.18, "Si": 0.0, "Hf": 0.79, "Eu": 0.02, "Al": 0.0}, "threshold_shift_V": -0.709, "largest_force_left_eV_per_angstrom": 0.096, "dopants": {"Al": {"effective_coordination_number": 4.51, "oxygen_bond_angstrom": 1.818, "share_of_its_oxygens_on_Si": 0.25, "share_of_its_oxygens_on_Hf": 0.75}, "Eu": {"effective_coordination_number": 5.21, "oxygen_bond_angstrom": 2.301, "share_of_its_oxygens_on_Si": 0.41, "share_of_its_oxygens_on_Hf": 0.68}}, "Si_O_Si_bridges": 42, "oxygens_on_one_Si": 12, "O_O_bonds": 0}, "structure_from_the_learned_potentials": {"cell_angstrom": [10.5, 10.5, 29.0], "elements": "O O O O Si O O Si Si Si O O Si O O O O Si Si O O O O O Si Si O Si O O O O O Si Si Si O Si Si Si Si O O O O O O Si O O O O O O O O O O Si Si Si O O Si O O Si O O O Si O O O Hf O O Hf O O O Hf O O Hf O Hf Hf O O O O Hf Hf Hf O O O Hf Hf O O O O O O O Hf Hf Hf Hf O O Hf Hf O O O O Hf O O Hf Hf O Hf O Hf O O O Hf O O O O O O Hf O O O O O O Eu O O O O O Al O O Al Eu Al O O O Eu O Al Eu", "tags": "01001011111001110110111010011010100000000111001001101010000100000110111021211212122221222112111221122222221111111222111112112112121212122222121111111111111111111111", "positions_angstrom": [[6.782, 2.084, 7.492], [3.284, 9.469, 14.522], [2.41, 1.189, 8.29], [6.141, 0.869, 5.253], [7.246, 8.103, 14.342], [6.708, 7.78, 6.521], [0.073, 7.781, 12.982], [0.7, 0.831, 12.24], [10.067, 5.3, 9.735], [9.454, 8.724, 12.389], [4.188, 1.568, 14.27], [4.824, 8.987, 5.374], [7.979, 6.825, 6.939], [10.417, 2.24, 12.482], [4.74, 5.557, 10.358], [0.097, 6.828, 10.064], [10.348, 5.186, 8.174], [2.455, 0.427, 9.72], [9.021, 7.316, 9.802], [9.706, 1.882, 7.895], [1.263, 0.765, 10.751], [1.805, 0.672, 13.363], [8.495, 5.758, 10.081], [5.014, 4.557, 7.69], [10.176, 3.85, 12.206], [10.426, 5.354, 6.559], [1.465, 5.712, 6.107], [4.36, 8.563, 15.361], [2.238, 9.371, 9.284], [2.702, 5.34, 8.385], [0.017, 4.052, 10.618], [10.083, 3.88, 6.002], [3.632, 7.08, 15.393], [9.359, 0.531, 8.729], [7.016, 2.098, 5.88], [4.957, 0.007, 5.981], [5.346, 5.989, 5.431], [6.513, 0.741, 8.349], [1.21, 9.049, 8.013], [5.143, 7.518, 6.041], [9.977, 2.309, 6.348], [8.85, 8.513, 10.852], [8.538, 3.853, 12.444], [7.984, 8.846, 13.13], [9.336, 6.486, 6.064], [7.905, 10.429, 8.368], [3.757, 0.93, 10.547], [2.366, 6.455, 7.258], [0.948, 1.643, 6.014], [6.183, 5.286, 12.776], [6.078, 1.429, 9.815], [7.331, 5.355, 7.128], [2.525, 1.104, 16.002], [8.602, 1.874, 5.54], [3.907, 3.306, 9.444], [1.222, 7.476, 7.803], [6.362, 3.542, 5.479], [3.753, 7.246, 6.904], [2.174, 0.802, 6.694], [4.914, 4.847, 11.864], [5.979, 4.816, 6.409], [10.334, 9.829, 8.288], [5.356, 10.391, 7.578], [4.13, 4.898, 9.006], [1.809, 9.721, 6.665], [7.61, 6.471, 14.418], [4.711, 2.235, 10.338], [3.577, 0.885, 5.873], [9.123, 1.017, 10.247], [3.74, 5.424, 12.857], [2.951, 0.568, 14.498], [8.545, 7.534, 8.259], [7.625, 5.531, 21.921], [0.218, 4.284, 17.652], [2.374, 6.65, 22.218], [2.529, 8.888, 19.611], [9.288, 1.641, 20.109], [9.376, 1.398, 22.219], [2.381, 1.623, 20.093], [7.623, 8.057, 21.729], [9.945, 10.306, 12.47], [4.124, 4.066, 23.318], [4.115, 2.81, 21.734], [5.874, 8.023, 23.68], [2.373, 1.401, 22.219], [8.267, 2.001, 17.714], [5.876, 6.649, 22.212], [4.123, 9.315, 23.316], [2.376, 5.216, 23.747], [3.949, 6.723, 18.653], [5.598, 8.17, 14.289], [0.621, 8.056, 21.731], [7.477, 8.461, 19.682], [4.1, 2.967, 19.556], [7.709, 2.529, 15.76], [5.877, 5.214, 23.741], [0.622, 2.807, 21.736], [7.552, 7.086, 18.255], [5.785, 0.243, 18.017], [5.875, 1.399, 22.217], [9.375, 2.771, 23.689], [2.371, 8.023, 23.687], [5.874, 10.463, 23.744], [2.375, 10.465, 23.745], [4.123, 0.284, 21.925], [7.623, 2.807, 21.733], [6.038, 1.575, 19.743], [9.367, 5.676, 18.609], [0.665, 3.054, 19.528], [4.2, 2.475, 16.093], [5.762, 5.624, 18.535], [7.599, 9.95, 18.18], [9.291, 9.473, 19.975], [0.624, 9.312, 23.316], [7.625, 9.311, 23.314], [9.375, 10.462, 23.746], [5.804, 4.131, 19.971], [5.985, 1.625, 16.435], [4.428, 4.083, 17.817], [7.637, 3.04, 19.562], [9.289, 7.002, 20.142], [7.625, 0.282, 21.927], [0.525, 8.324, 19.595], [5.054, 5.556, 14.737], [9.373, 8.02, 23.684], [9.404, 0.413, 18.504], [7.584, 4.545, 18.204], [7.626, 4.065, 23.314], [5.903, 6.961, 20.172], [9.373, 5.214, 23.743], [3.733, 4.302, 15.41], [0.625, 4.063, 23.32], [6.453, 3.919, 14.87], [5.873, 2.774, 23.685], [8.018, 1.392, 14.266], [0.625, 0.28, 21.926], [0.626, 5.529, 21.927], [2.373, 2.774, 23.691], [9.376, 6.648, 22.214], [4.116, 8.059, 21.731], [2.371, 4.127, 19.41], [4.123, 5.533, 21.926], [4.742, 9.393, 16.711], [9.449, 4.148, 19.946], [0.811, 6.653, 18.625], [1.732, 6.429, 13.7], [9.006, 4.032, 15.075], [7.69, 8.539, 15.804], [5.46, 9.32, 19.461], [0.38, 9.555, 17.993], [5.995, 6.145, 16.478], [4.198, 8.1, 19.791], [0.563, 1.623, 18.16], [5.129, 3.185, 11.621], [10.231, 4.898, 16.003], [2.24, 0.255, 18.184], [7.709, 4.753, 13.796], [1.233, 5.662, 15.596], [9.236, 6.2, 16.624], [0.529, 4.816, 13.083], [8.221, 1.519, 12.136], [4.045, 1.52, 18.047], [7.652, 6.908, 16.465], [2.438, 5.515, 17.524]]}, "structure_after_r2SCAN": {"cell_angstrom": [10.5, 10.5, 29.0], "elements": "O O O O Si O O Si Si Si O O Si O O O O Si Si O O O O O Si Si O Si O O O O O Si Si Si O Si Si Si Si O O O O O O Si O O O O O O O O O O Si Si Si O O Si O O Si O O O Si O O O Hf O O Hf O O O Hf O O Hf O Hf Hf O O O O Hf Hf Hf O O O Hf Hf O O O O O O O Hf Hf Hf Hf O O Hf Hf O O O O Hf O O Hf Hf O Hf O Hf O O O Hf O O O O O O Hf O O O O O O Eu O O O O O Al O O Al Eu Al O O O Eu O Al Eu", "tags": "01001011111001110110111010011010100000000111001001101010000100000110111021211212122221222112111221122222221111111222111112112112121212122222121111111111111111111111", "positions_angstrom": [[6.782, 2.084, 7.492], [3.192, 9.238, 14.32], [2.41, 1.189, 8.29], [6.141, 0.869, 5.253], [7.176, 7.908, 14.309], [6.708, 7.78, 6.521], [-0.006, 7.723, 12.949], [0.579, 0.756, 12.171], [10.014, 5.23, 9.725], [9.363, 8.651, 12.374], [4.172, 1.316, 14.135], [4.824, 8.987, 5.374], [7.979, 6.825, 6.939], [10.315, 2.151, 12.474], [4.744, 5.532, 10.36], [0.054, 6.754, 10.095], [10.348, 5.186, 8.174], [2.417, 0.417, 9.716], [8.988, 7.26, 9.799], [9.706, 1.882, 7.895], [1.19, 0.752, 10.692], [1.729, 0.526, 13.241], [8.44, 5.703, 10.03], [5.014, 4.557, 7.69], [10.028, 3.726, 12.14], [10.426, 5.354, 6.559], [1.465, 5.712, 6.107], [4.261, 8.348, 15.198], [2.242, 9.357, 9.278], [2.702, 5.34, 8.385], [-0.092, 3.93, 10.553], [10.083, 3.88, 6.002], [3.566, 6.855, 15.244], [9.359, 0.531, 8.729], [7.016, 2.098, 5.88], [4.957, 0.007, 5.981], [5.346, 5.989, 5.431], [6.513, 0.741, 8.349], [1.21, 9.049, 8.013], [5.143, 7.518, 6.041], [9.977, 2.309, 6.348], [8.756, 8.447, 10.837], [8.386, 3.712, 12.353], [7.917, 8.712, 13.141], [9.336, 6.486, 6.064], [7.905, 10.429, 8.368], [3.715, 0.906, 10.55], [2.366, 6.455, 7.258], [0.948, 1.643, 6.014], [6.094, 5.165, 12.793], [6.046, 1.389, 9.811], [7.331, 5.355, 7.128], [2.475, 0.858, 15.842], [8.602, 1.874, 5.54], [3.898, 3.292, 9.421], [1.222, 7.476, 7.803], [6.362, 3.542, 5.479], [3.753, 7.246, 6.904], [2.174, 0.802, 6.694], [4.861, 4.76, 11.836], [5.979, 4.816, 6.409], [10.334, 9.829, 8.288], [5.356, 10.391, 7.578], [4.13, 4.898, 9.006], [1.809, 9.721, 6.665], [7.591, 6.284, 14.372], [4.67, 2.197, 10.313], [3.577, 0.885, 5.873], [9.107, 0.997, 10.243], [3.639, 5.241, 12.796], [2.899, 0.353, 14.332], [8.545, 7.534, 8.259], [7.497, 5.097, 21.761], [0.095, 3.892, 17.477], [2.245, 6.216, 22.058], [2.398, 8.438, 19.472], [9.181, 1.218, 19.971], [9.247, 0.965, 22.059], [2.261, 1.199, 19.941], [7.495, 7.623, 21.569], [9.842, 10.224, 12.412], [3.995, 3.632, 23.158], [3.987, 2.376, 21.574], [5.746, 7.589, 23.52], [2.245, 0.967, 22.059], [8.156, 1.606, 17.628], [5.747, 6.215, 22.052], [3.994, 8.882, 23.155], [2.248, 4.782, 23.587], [3.863, 6.326, 18.516], [5.544, 8.028, 14.186], [0.492, 7.623, 21.571], [7.35, 8.066, 19.554], [3.991, 2.577, 19.43], [7.619, 2.301, 15.738], [5.748, 4.781, 23.581], [0.493, 2.373, 21.576], [7.434, 6.679, 18.15], [5.689, -0.099, 17.904], [5.746, 0.965, 22.057], [9.246, 2.338, 23.529], [2.243, 7.589, 23.527], [5.745, 10.029, 23.584], [2.246, 10.031, 23.585], [3.995, -0.15, 21.765], [7.495, 2.373, 21.573], [5.912, 1.174, 19.64], [9.251, 5.269, 18.484], [0.543, 2.615, 19.378], [4.147, 2.181, 16.003], [5.677, 5.243, 18.41], [7.47, 9.579, 18.113], [9.176, 9.058, 19.847], [0.495, 8.878, 23.156], [7.496, 8.877, 23.154], [9.246, 10.028, 23.586], [5.705, 3.739, 19.834], [5.918, 1.324, 16.337], [4.362, 3.697, 17.692], [7.53, 2.636, 19.43], [9.148, 6.59, 20.004], [7.496, -0.152, 21.767], [0.395, 7.91, 19.464], [4.901, 5.258, 14.692], [9.245, 7.586, 23.524], [9.289, -0.013, 18.38], [7.467, 4.122, 18.027], [7.497, 3.631, 23.154], [5.784, 6.573, 20.03], [9.245, 4.78, 23.583], [3.586, 4.012, 15.34], [0.496, 3.63, 23.16], [6.336, 3.666, 14.806], [5.745, 2.34, 23.525], [7.961, 1.196, 14.243], [0.496, -0.154, 21.766], [0.498, 5.095, 21.767], [2.244, 2.34, 23.531], [9.248, 6.214, 22.054], [3.987, 7.625, 21.571], [2.252, 3.683, 19.273], [3.995, 5.099, 21.766], [4.554, 9.156, 16.58], [9.329, 3.72, 19.782], [0.688, 6.21, 18.571], [1.64, 6.346, 13.621], [8.879, 3.8, 14.969], [7.566, 8.276, 15.809], [5.314, 8.929, 19.281], [0.237, 9.114, 17.854], [5.885, 5.841, 16.373], [4.079, 7.696, 19.655], [0.434, 1.199, 18.007], [5.106, 3.114, 11.596], [10.144, 4.626, 15.864], [2.163, -0.187, 17.991], [7.604, 4.558, 13.768], [1.118, 5.442, 15.49], [9.148, 5.896, 16.543], [0.334, 4.754, 12.99], [7.984, 1.391, 12.081], [3.969, 1.179, 17.915], [7.558, 6.591, 16.355], [2.34, 5.103, 17.392]]}, "run_times": ["melt and quench of 2 cells with the learned potential PET-MAD, 64 runs (164 atoms): 2,429 to 6,359 s each on 4 vCPUs (AMD EPYC, Intel Xeon).", "r²SCAN relaxation in VASP, 128 runs (164 atoms): 1,006 to 4,947 s each on 16 vCPUs (AMD EPYC, Intel Xeon).", "HSE06 single point in VASP, 4 runs (164 atoms): 1,212 to 1,855 s each on 16 vCPUs (AMD EPYC)."]}